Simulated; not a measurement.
{"formula": "NaBeN", "space_group": "Cmce", "property": "orbital make-up of the electronic states", "method": {"name": "r²SCAN, with Löwdin's projections of the states", "program": "our DFT code", "known_error": "In our tests on 61 crystals, our DFT code and VASP agreed within 0.05 eV on a centre and 1 point on a share nine times in ten, but another choice of orbitals often changes a share by 10 to 60% of itself, and typically moves a centre by 0.1 eV, or by 0.3 for an early metal's d and 0.7 for a metal's p."}, "notes": ["Our DFT code projects the states on free atoms' orbitals, made orthogonal by Löwdin's method, and our own script averages over energy, so counts and shares are approximate.", "A shell's centre is the mean energy of the middle 80% of its filled states, over all its element's atoms, and its marks are the means around their 10% and 90% points. Its count includes its share of the bonds, so a formally empty shell has one too.", "What a shell has below the lowest energy that is counted, as in the 2s bands of N, O and F, is left out, so its count can be short.", "Energies are from the valence-band top, and states are counted down to −12 eV. A shell may have gaps between its marks, so its centre is a mean and needn't be a level. Weight in a distant band can pull a mark far out, and the centre too.", "The shares of the highest filled and the lowest empty state are means over any states that are degenerate with them. Those within 0.3 eV can differ, since a flatter band nearby can outweigh that state.", "The remaining notes are on the crystal's structure and ground state.", "The gap in r²SCAN is typically 20 to 30% too narrow, by our tests."], "caution": "Some of these results are doubtful; see the notes after them.", "structure": {"cell": {"a": 8.116, "b": 5.638, "c": 5.657}, "sites": [["Na", "8d", 0.1756, 0, 0], ["Be", "8f", 0, 0.1299, 0.3695], ["N", "8f", 0, 0.1656, 0.6636]], "relaxed_in": "r²SCAN", "starting_structure": "a calculated one, made by putting other elements into a structure from the Materials Project or the Crystallography Open Database and relaxing it with the learned potential PET-OMat"}, "values": {"filled_shells": {"N 2p": {"electrons_per_atom": 4.4, "centre_eV": -2.05, "lower_mark_eV": -4.6, "upper_mark_eV": -0.5}}, "shares_within_0.3_eV_of_the_valence_band_top_percent": {"N 2p": 89, "the rest": 11}, "shares_within_0.3_eV_of_the_conduction_band_bottom_percent": {"N 2p": 5, "the rest": 95}, "shares_of_the_highest_filled_state_percent": {"N 2p": 89, "the rest": 11}, "shares_of_the_lowest_empty_state_percent": {"the rest": 100}}, "ground_state": {"method": "r²SCAN", "program": "our DFT code", "energy_above_hull_meV_per_atom": 0, "magnetic_order": "none"}, "notes_on_the_results": {"notes": ["The rest of the states lies in shells that aren't named, such as most elements' outer s, or in no orbital, as between the atoms. At the conduction-band bottom it is so large that the named shells are a poor description. Most metals' empty p shells aren't projected on, so their neighbours' counts and shares take in part of that weight.", "The remaining notes are on the crystal's structure and ground state.", "The crystal's relaxation began in space group P2_1/c with 12 atoms in the primitive cell, and ended within 0.03 Å of the higher symmetry of space group Cmce."]}, "run_times": {"this_property": ["Our DFT code, r²SCAN single point with density of states (12 atoms, 180 k-points, 1,440-point k-mesh for the density of states): 12 s on 16 vCPUs (AMD EPYC)."]}}